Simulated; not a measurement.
{"formula": "Ba3PtS2", "space_group": "Immm", "property": "electric field gradients and quadrupole couplings", "method": {"name": "r²SCAN+rVV10", "program": "dft", "known_error": "In our tests on 74 crystals, 83 quadrupole couplings of various elements lay typically 10% from the measured ones, and within 25% four times in five, though small ones can be far off."}, "notes": ["The gradients are for atoms at rest. Vzz is the tensor's principal value of largest size. A coupling is the size of eQVzz/h, for the isotope's tabulated quadrupole moment Q (Stone, IAEA, INDC(NDS)-0833, 2021). A site's number counts its element's sites in the structure's order.", "Spin–orbit coupling is left out, which can move the gradients at and beside Pt. In our tests it moved some heavy elements' by next to nothing, and Bi's in Bi₂Se₃ by over half.", "The remaining notes are on the crystal's structure and ground state.", "The gap in r²SCAN+rVV10 is typically 20 to 30% too narrow, by our tests.", "With spin–orbit coupling a gap in r²SCAN+rVV10 is usually too narrow, so it needn't be nearer the real one than the gap without."], "caution": "Some of these results are doubtful; see the notes after them.", "structure": {"cell": {"a": 4.498, "b": 6.372, "c": 13.556}, "sites": [["Ba", "2a", 0, 0, 0], ["Ba", "4i", 0, 0, 0.3329], ["Pt", "2d", 0.5, 0, 0.5], ["S", "4j", 0.5, 0, 0.1674]], "relaxed_in": "r²SCAN+rVV10", "starting_structure": "a calculated one from the Alexandria database"}, "values": {"sites": {"Ba1": {"Vzz_1e21_V_per_m2": 9.74, "asymmetry": 0.05, "isotope": "137Ba", "quadrupole_coupling_size_MHz": 55.6, "highest_NQR_line_MHz": 27.8}, "Ba2": {"Vzz_1e21_V_per_m2": -4.4, "asymmetry": 0.13, "isotope": "137Ba", "quadrupole_coupling_size_MHz": 25.1, "highest_NQR_line_MHz": 12.6}, "Pt": {"Vzz_1e21_V_per_m2": null}, "S": {"Vzz_1e21_V_per_m2": -0.27, "asymmetry": 0.82, "Vzz_axis": "along b (towards a neighbouring Ba)", "isotope": "33S", "quadrupole_coupling_size_MHz": 0.451, "highest_NQR_line_MHz": 0.249}}}, "ground_state": {"method": "r²SCAN+rVV10", "program": "dft", "energy_above_hull_meV_per_atom": 61, "magnetic_order": "none"}, "notes_on_the_results": {"notes": ["In 10²¹ V/m², Vzz comes out as −0.67 (asymmetry 1.00) at Pt. That isn't given as a value, since it's what is left of large parts that cancel, on which our codes have disagreed.", "By Löwdin's projections, S's p orbital along the axis of Vzz holds 1.61 electrons, and the two across it 1.60 each on average. These counts move charge from anions to cations, so they compare only between sites with like neighbours, and to about 0.03 electron. In our tests an imbalance of under 0.2 electron followed the gradient poorly.", "Where the asymmetry is near 1, Vzz's sign and axis say little."]}, "run_times": {"this_property": ["r²SCAN+rVV10 single point with electric field gradients (6 atoms, 192 k-points): 14 s on 4 vCPUs (AMD EPYC).", "r²SCAN+rVV10 single point (6 atoms, 192 k-points): 16 s on 4 vCPUs (AMD EPYC).", "Together these used 2.0 vCPU-minutes."]}}